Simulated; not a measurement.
{"formula": "CsCaAlF6", "space_group": "Imma", "property": "spin–orbit splittings at the band edges", "method": {"name": "r²SCAN with spin–orbit coupling", "program": "dft", "known_error": "In our tests on 11 semiconductors with no atom heavier than tellurium, r²SCAN's split-off energies were typically 5% under the measured ones (in Carrier and Wei, arXiv:cond-mat/0403409), while its gaps are usually too narrow, and its spin splittings have had only one test against measurement (Sakano et al., arXiv:1205.3005)."}, "notes": ["The bands, and so the gap, were made self-consistent with spin–orbit coupling, with no atom moved.", "The crystal has an inversion, which with time reversal keeps every level twofold, so no band's spins are split.", "Coordinates of k are in the reciprocal axes of the conventional cell.", "The remaining notes are on the crystal's structure and ground state.", "The gap of a halide in r²SCAN is typically 25 to 35% too narrow, by our tests."], "structure": {"cell": {"a": 7.275, "b": 7.8, "c": 10.24}, "sites": [["Cs", "4e", 0, 0.25, 0.604], ["Ca", "4a", 0, 0, 0], ["Al", "4c", 0.25, 0.25, 0.25], ["F", "4e", 0, 0.25, 0.2588], ["F", "4e", 0, 0.25, 0.8983], ["F", "16j", 0.2405, 0.0875, 0.1258]], "relaxed_in": "r²SCAN", "starting_structure": "a calculated one from the Alexandria database"}, "values": {"r²SCAN_gap_without_the_coupling_eV": 7.83, "r²SCAN_gap_with_the_coupling_eV": 7.83, "valence_top_at": "zone-boundary point k = (0, 0, 1)", "conduction_bottom_at": "Γ", "valence_spin_splitting_meV": 0, "valence_spin_splitting_coefficient_α_eV_Å": 0, "conduction_spin_splitting_meV": 0, "conduction_spin_splitting_coefficient_α_eV_Å": 0}, "ground_state": {"method": "r²SCAN", "program": "dft", "energy_above_hull_meV_per_atom": 0, "magnetic_order": "none"}, "notes_on_the_results": {"notes": ["Without the coupling, neither edge is a threefold level that lies clear of the other bands, so no split-off energy is given."]}, "run_times": {"this_property": ["r²SCAN+SOC single point with band energies (18 atoms, 45 k-points, with a search for the band edges over many further k-points): 29 s on 16 vCPUs (Intel Xeon)."]}}